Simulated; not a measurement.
{"formula": "CaAg2SiSe4", "space_group": "I222", "property": "point defect", "of": {"defect": "Si on Se's site"}, "method": {"name": "HSE06 supercell at one k-point, with the atoms held where r²SCAN+rVV10 left them after a search in PBEsol, and corrected for its size", "program": "VASP 6.6.1, with our DFT code for the band gap and the permittivities, our DFT code for the step to the valence-band top, and pydefect 0.10.1 for the correction", "known_error": "This sort of defect wasn't checked systematically, but donors' levels deeper than 0.1 eV were 0.3 eV from measured ones on average, and anion vacancies' 0.5 eV. Any check of this hybrid's levels against measurement, here or in the notes, used r²SCAN's step from the supercell's highest filled level to the valence-band top. None was repeated with the hybrid's own step, which is used here. That step is calculated in our DFT code, and is taken to be the same in VASP."}, "notes": ["Charges from 0 to −2 were calculated, in a supercell of 48 atoms whose images lie 10.4 Å apart. There, at one mean-value k-point, away from Γ, VASP relaxed nine defect structures with PBEsol, and then, with r²SCAN+rVV10, the best at each charge that the defect held. A relaxation stops, often at its first step in the second functional, once it is predicted to gain under 4 meV more in the first or 8 meV in the second, and that gain is counted. One that runs out of steps may have up to 50 meV left. The size correction (after Kumagai and Oba) uses a static permittivity of 11.0 to 18.7 by axis.", "Only the nearest neighbours are listed, so longer bonds may be left out.", "The remaining notes are on the crystal's structure and ground state.", "r²SCAN+rVV10 puts Cu's and Ag's filled d levels too high, so such a compound's gap is typically 0.6 to 1.1 eV too narrow, and can close."], "caution": "Some of these results are doubtful; see the notes after them.", "values": {"host_band_gap_eV": 0.8, "stable_charges": [0, -1, -2], "further_charges_may_be_stable": true, "transition_levels": [{"charges": "0/-1", "above_valence_band_eV": null, "below_conduction_band_eV": null}, {"charges": "-1/-2", "above_valence_band_eV": 0.19, "below_conduction_band_eV": 0.61}]}, "structure": {"cell": {"a": 7.099, "b": 7.331, "c": 7.322}, "sites": [["Ag", "4g", 0, 0.2983, 0], ["Ca", "2b", 0.5, 0, 0], ["Si", "2c", 0, 0, 0.5], ["Se", "8k", 0.1851, 0.1773, 0.318]], "relaxed_in": "r²SCAN+rVV10", "starting_structure": "a calculated one, made by putting other elements into a structure from the Materials Project or the Crystallography Open Database and relaxing it with the learned potential PET-OMat"}, "ground_state": {"method": "r²SCAN+rVV10", "program": "our DFT code", "energy_above_hull_meV_per_atom": 42, "magnetic_order": "none"}, "notes_on_the_results": {"notes": ["VASP then ran HSE06 on four of the defect's structures and on the perfect cell, with the atoms held. Those are the states that were stable in r²SCAN or might become so, and the hybrid hasn't tested any other charge. The valence-band top is the perfect cell's highest level, moved by HSE06's own step from its k-point to the true top, and the gap of 0.8 eV is HSE06's by our DFT code. The step from the perfect cell's highest filled level to the valence-band top is 0.80 eV, by two HSE06 runs in our DFT code on r²SCAN+rVV10's structures: the perfect supercell at its one k-point, and the crystal's own cell on a k-mesh. Having only one k-point shifts that level, usually downwards through the exact exchange, and counting the step from it cancels that error.", "As the Fermi level rises through the gap, the defect's charge goes from 0 to −1, then −2. (0/−1) isn't settled: at a charge of 0, a further hole may well be held like the one before it, but this method can't show by how much. (−1/−2) lies 0.19 eV above the valence-band top and 0.61 eV below the conduction-band bottom. It isn't known whether the defect can turn positive.", "Counting from the valence-band top, the study from r²SCAN+rVV10's energies, in the same gap, has (0/−1) not settled; (−1/−2) at 0.20 eV.", "At a charge of −2, it has 1 Si at 2.29 Å, 3 Ag at 2.45 to 2.61 Å and 2 Ca at 3.03 to 3.19 Å, where Se had 1 Si at 2.28 Å, 2 Ag at 2.61 to 2.82 Å and 1 Ca at 3.02 Å, and one Ag atom has moved 1.2 Å towards the defect's site. At a charge of −1, with one unpaired electron and 49% of the atoms' spin on one Si and one Ag, it has 1 Si at 2.30 Å, 3 Ag at 2.44 to 2.56 Å and 2 Ca at 3.19 to 3.26 Å, where Se had 1 Si at 2.28 Å, 2 Ag at 2.61 to 2.82 Å and 1 Ca at 3.02 Å, and lies 0.3 Å off the site, and one Ag atom has moved 1.1 Å towards the defect's site.", "These further numbers aren't settled. By HSE06's own states, at 0, −1 and −2, (0/−1) lies 0.22 eV inside the valence band."]}, "run_times": {"this_property": ["Our DFT code, r²SCAN single point, 2 runs (8 atoms): 9 s (4×4×4 k-mesh) and 13 s (192 k-points) on 4 vCPUs (AMD EPYC).", "Our DFT code, r²SCAN single point with band energies, 2 runs (8 atoms, 108 k-points): 13 s (bands at 8 k-points) and 32 s (bands at 102 k-points) on 4 vCPUs (AMD EPYC).", "Our DFT code, HSE06 single point, 2 runs (8 atoms, 96 k-points): 8.1 to 8.9 min each on 16 vCPUs.", "Our DFT code, r²SCAN single point with band energies (8 atoms, 108 k-points, bands at 4 k-points): 13 s on 4 vCPUs (AMD EPYC).", "Our DFT code, r²SCAN DFPT Γ-point phonons, permittivity and Born charges with their ground state (8 atoms, 108 k-points, 500-point k-mesh for the density and further k-points of its own for the field's response): 3.3 min on 4 vCPUs (AMD EPYC 9R45).", "pydefect, finite-size charge corrections, 10 runs: 2 to 3 s each on 4 vCPUs, summing to 22 s.", "Our DFT code, HSE06 single point of the perfect supercell for the step to the valence-band top (48 atoms, 1 k-point): 30 s on 16 vCPUs (Intel Xeon).", "Our DFT code, HSE06 single point with band edges for the step to the valence-band top (8 atoms, 125 k-points): 56 s on 16 vCPUs (Intel Xeon).", "Its runs, timed or not, include those on the perfect crystal, and the semilocal search for the defect's structures."]}}